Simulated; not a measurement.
{"formula": "Ti2Cu2Ga3", "space_group": "Cmcm", "property": "electric field gradients and quadrupole couplings", "method": {"name": "r²SCAN", "program": "dft", "known_error": "In our tests on 74 crystals, none a known magnet or with a U, 83 quadrupole couplings lay typically 10% from the measured ones, but small ones can be far off, and in four salts with nearly degenerate d orbitals Fe's Mössbauer splittings were mostly 1.6 to 3 times too large."}, "notes": ["The gradients are for atoms at rest. Vzz is the tensor's principal value of largest size. A coupling is the size of eQVzz/h, for the isotope's tabulated quadrupole moment Q (Stone, IAEA, INDC(NDS)-0833, 2021). A site's number counts its element's sites in the structure's order.", "The gradients are those of the magnetic state, whose order, uneven filling of the orbitals or slight distortion can give a site a gradient or an asymmetry that the structure's symmetry forbids. Where it makes a site's atoms differ, the largest is given. An NQR line leaves out the hyperfine field of that order, which would split it."], "caution": "Some of these results are doubtful; see the notes after them.", "values": {"sites": {"Ti1": {"Vzz_1e21_V_per_m2": 3.19, "asymmetry": 0.67, "isotope": "49Ti", "quadrupole_coupling_size_MHz": 19.0, "highest_NQR_line_MHz": 3.89}, "Ti2": {"Vzz_1e21_V_per_m2": -0.48, "asymmetry": 0.02, "isotope": "49Ti", "quadrupole_coupling_size_MHz": 2.88, "highest_NQR_line_MHz": 0.618}, "Cu": {"Vzz_1e21_V_per_m2": 2.74, "asymmetry": 0.19, "Vzz_axis": "at 79° to its shortest bond (to Cu)", "isotope": "63Cu", "quadrupole_coupling_size_MHz": 14.6, "highest_NQR_line_MHz": 7.34}, "Ga1": {"Vzz_1e21_V_per_m2": -7.05, "asymmetry": 0.86, "isotope": "69Ga", "quadrupole_coupling_size_MHz": 29.1, "highest_NQR_line_MHz": 16.3}, "Ga2": {"Vzz_1e21_V_per_m2": 7.14, "asymmetry": 0.73, "isotope": "69Ga", "quadrupole_coupling_size_MHz": 29.5, "highest_NQR_line_MHz": 16.0}}}, "structure": {"cell": {"a": 4.084, "b": 18.141, "c": 5.453}, "sites": [["Ti", "4c", 0, 0.0175, 0.25], ["Ti", "4c", 0, 0.8566, 0.25], ["Cu", "8f", 0, 0.2869, 0.0086], ["Ga", "4c", 0, 0.17, 0.25], ["Ga", "8f", 0, 0.4255, 0.012]], "relaxed_in": "r²SCAN", "starting_structure": "a calculated one from the Alexandria database"}, "ground_state": {"method": "r²SCAN", "program": "dft", "energy_above_hull_meV_per_atom": 55, "magnetic_order": "antiferromagnetic", "kind_of_order_is_decided_in_this_method": false}, "notes_on_the_results": {"notes": ["By Löwdin's projections, Cu's d orbitals hold 9.71 electrons, and dxy + dx²−y² − (dxz + dyz)/2 − dz² is −0.03, with z along the axis of Vzz. These counts move charge from anions to cations, so they compare only between sites with like neighbours, and to about 0.03 electron. A positive imbalance makes Vzz more positive, but uneven p orbitals, which aren't counted, often outweigh it.", "At Ti1, Ti2, Ga1 and Ga2, a coarser mesh of k-points may change the gradient by up to a quarter, or by 0.04 × 10²¹ V/m² where it is small.", "Where the asymmetry is near 1, Vzz's sign and axis say little.", "The remaining notes are on the crystal's structure and ground state.", "The magnetic order is undecided, since the lowest states are too close to rank with confidence. Only some starts reach its moments, and DFT often gives such a metal moments that the real one lacks, so this one's may not be real."]}, "run_times": {"this_property": ["r²SCAN single point with electric field gradients, 2 runs (28 atoms, spin-polarised): 2.9 min (140 k-points) and 7.6 min (252 k-points) on 16 vCPUs (Intel Xeon).", "r²SCAN single point (28 atoms, 240 k-points, spin-polarised): 7.5 min on 16 vCPUs (Intel Xeon).", "Together these used 4.8 vCPU-hours."]}}